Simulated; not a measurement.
{"series": "The residual resistivity of amorphous Cu–C", "what_changes": "the share of C", "about": "These values are gathered from the members' own records, and the series may have further members that aren't given here. A pair of members is compared in the methods that have both. The methods disagree on it if two put it in opposite orders, each by more than any stated margin, and it's otherwise too close to tell if one is within that margin. Signs are counted likewise. A percentage is null where the mean size is within the margin. Agreement between methods doesn't show that they're right.", "quantities": [{"quantity": "the residual resistivity, in µΩ·cm", "methods_and_checks": ["The Kubo–Greenwood formula on plane-wave DFT in VASP, with our own extrapolation from an added scattering rate η to none, in three glasses of about 140 atoms that a learned potential quenched, with their atoms at rest after relaxations by a learned potential and then PBEsol. The cells' scatter leaves a value unsure by several per cent or more, in all the methods alike, so close members' order is unsure. We haven't tested the size of the glass's cell, or the speed of its quench. This method missed its lab check on glasses. r²SCAN (or PBEsol, for one with moments) was off by a factor of 1.5 on average, where our limit for passing is 1.35, against the measured resistivities of 14 amorphous alloys of transition metals with Si, Al or N. It was too low for 12 of them, and sevenfold too low for the richest in Si. It also put two of Ti with Si in the wrong order, among three pairs that differ only in composition. All were of two elements, only one had N, and none had Cu, Ru, Rh, Ir, B, C, O or two transition metals."], "members": [{"member": "20.0 at.% C", "note": "Up to 27 of a cell's light atoms ended within 1.6 Å of another, and so are bonded to each other. A relaxation stopped early, with forces of up to 0.71 eV/Å and pressures of up to 0.1 GPa.", "r²SCAN": 140.0, "PBEsol": 139.0, "LDA": 138.0}, {"member": "35.0 at.% C", "note": "In r²SCAN, PBEsol and LDA the cells have so few levels near the Fermi level that the extrapolation is doubtful. Above about 300 µΩ·cm, localisation and the functionals' too small gaps matter, so the true value may be far higher. Up to 49 of a cell's light atoms ended within 1.6 Å of another, and so are bonded to each other. A relaxation stopped early, with forces of up to 0.30 eV/Å and pressures of up to 0.1 GPa.", "r²SCAN": 341.0, "PBEsol": 322.0, "LDA": 322.0}], "agreement": {"margin": 10.0, "all methods": {"on_each_member's_sign": {"agree": 2, "disagree": 0}, "on_each_pair's_order": {"agree": 1, "disagree": 0}}, "PBEsol against r²SCAN": {"on_each_member's_sign": {"agree": 2, "disagree": 0}, "on_each_pair's_order": {"agree": 1, "disagree": 0}, "mean_difference": -10.0, "mean_absolute_difference_as_percent_of_the_mean_size": 4.2, "mean_absolute_difference_in_changes_between_members_as_percent_of_their_mean_size": 9.0}, "LDA against r²SCAN": {"on_each_member's_sign": {"agree": 2, "disagree": 0}, "on_each_pair's_order": {"agree": 1, "disagree": 0}, "mean_difference": -10.5, "mean_absolute_difference_as_percent_of_the_mean_size": 4.4, "mean_absolute_difference_in_changes_between_members_as_percent_of_their_mean_size": 8.5}}}]}